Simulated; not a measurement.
{"formula": "ThAu2Al2", "space_group": "P4/nmm", "property": "relaxed structure and formation energy", "method": {"name": "r²SCAN", "program": "our DFT code", "known_error": "On alloys and other crystals with few anions or none in our tests, it missed measured formation enthalpies by 0.05 eV per atom and volumes by 1.5% on average."}, "notes": ["A learned potential took the relaxation's first steps, and DFT finished it. No distortion of lower symmetry was looked for, except any that an order of spins or orbitals brings, so the crystal may be unstable against one.", "The values with spin–orbit coupling rest on a further run, with no atom moved. All the others leave it out. In our tests on ThN and ThTe, the coupling raised the formation energy by 0.01 eV per atom in our DFT code, but by 0.06 and 0.03 in VASP.", "The hull is built from a list of measured and predicted phases of these elements, in the same method. Most of those were relaxed by a learned potential and then loosely by DFT, which in a few left the potential's cell as it was.", "In our tests the cohesive energies of 22 transition metals missed by 0.4 eV per atom on average, and a compound carries its elements' errors in proportion.", "In our tests the cohesive energies of Th to Cm missed by up to 1 eV per atom.", "The states at the Fermi level are averaged over about 0.1 eV.", "A label such as Au1 counts that element's sites, in the structure's order.", "The formation energy is relative to fcc Th, fcc Au and fcc Al.", "Our list of phases has no other structure of this formula, so none was compared.", "Thorium has no stable isotope, so this crystal is radioactive."], "values": {"formation_energy_eV_per_atom": -0.773, "energy_above_hull_meV_per_atom": 0, "cohesive_energy_eV_per_atom": 4.77, "band_gap_eV": 0.0, "states_at_fermi_level_per_eV_per_atom": 0.36, "unenhanced_sommerfeld_coefficient_mJ_per_K2_per_mol_of_atoms": 0.86, "density_g_per_cm3": 11.22, "volume_Å3_per_atom": 20.12, "magnetic_order": "none", "formation_energy_with_spin_orbit_eV_per_atom": -0.813, "band_gap_with_spin_orbit_eV": 0.0, "states_at_fermi_level_with_spin_orbit_per_eV_per_atom": 0.39, "dimensions_of_bonding": 3, "is_polar": false, "nearest_neighbours_Å": {"Au–Al": 2.5, "Th–Al": 3.34}, "neighbours": {"Th": "8 Al (4 at 3.34 and 4 at 3.43 Å) and 8 Au (4 at 3.36 and 4 at 3.39 Å)", "Au1": "4 Al at 2.58 Å, 4 Au at 3.11 Å and 4 Th at 3.39 Å [distorted cuboctahedron]", "Au2": "5 Al (1 at 2.50 and 4 at 2.58 Å) and 4 Th at 3.36 Å", "Al1": "4 Au at 2.58 Å, 4 Al at 3.11 Å and 4 Th at 3.43 Å", "Al2": "5 Au (1 at 2.50 and 4 at 2.58 Å) and 4 Th at 3.34 Å"}, "lowest_mixture_of_other_formulas": [{"formula": "Th2Au3Al5", "space_group": "Ibam", "share_of_atoms": 0.78, "formation_energy_eV_per_atom": -0.71, "structure_is_from": "OQMD"}, {"formula": "Th14Au51", "space_group": "P-6", "share_of_atoms": 0.173, "formation_energy_eV_per_atom": -0.667, "structure_is_from": "the Materials Project"}, {"formula": "Th2Au9Al3", "space_group": "C2/c", "share_of_atoms": 0.047, "formation_energy_eV_per_atom": -0.609, "structure_is_by_analogy": true}], "energy_above_that_mixture_meV_per_atom": -75}, "structure": {"origin_choice": 2, "cell": {"a": 4.391, "c": 10.435}, "sites": [["Th", "2c", 0.25, 0.25, 0.2475], ["Au", "2a", 0.75, 0.25, 0], ["Au", "2c", 0.25, 0.25, 0.63], ["Al", "2b", 0.75, 0.25, 0.5], ["Al", "2c", 0.25, 0.25, 0.8694]], "relaxed_in": "r²SCAN", "before_relaxation": {"source": "a calculated one from the Materials Project", "space_group": "P4/nmm", "origin_choice": 2, "cell": {"a": 4.397, "c": 10.39}, "sites": [["Th", "2c", 0.25, 0.25, 0.2472], ["Au", "2a", 0.75, 0.25, 0], ["Au", "2c", 0.25, 0.25, 0.629], ["Al", "2b", 0.75, 0.25, 0.5], ["Al", "2c", 0.25, 0.25, 0.8694]]}}, "notes_on_the_results": {"notes": ["The relaxed crystal is itself among the listed phases, one from the Materials Project, and the Materials Project or the COD lists a sample in its space group.", "No lower state came from starting with parallel or opposed spins."]}, "run_times": {"relaxation_and_ground_state": ["Our DFT code, r²SCAN single point, 8 runs (10 atoms): from 9 s (192 k-points, light settings) to 1.8 min (192 k-points, spin-polarised, light settings) on 4 vCPUs, summing to 4.1 min.", "Our DFT code, r²SCAN single point, 4 runs (20 atoms, spin-polarised, light settings): from 12 s (98 k-points) to 42 s (96 k-points) on 16 vCPUs, summing to 94 s.", "Our DFT code, r²SCAN relaxation (10 atoms, 196 k-points, 6 steps): 9 s on 16 vCPUs (AMD EPYC).", "Our DFT code, r²SCAN single point with band energies (10 atoms, 256 k-points, bands at 115 k-points): 11 s on 16 vCPUs (AMD EPYC).", "Our DFT code, r²SCAN single point with density of states (10 atoms, 147 k-points, 1,176-point k-mesh for the density of states): 4 s on 16 vCPUs (AMD EPYC).", "Our DFT code, r²SCAN+SOC single point with density of states (10 atoms, 147 k-points, 1,176-point k-mesh for the density of states): 60 s on 16 vCPUs (AMD EPYC).", "Together these used 64 vCPU-minutes."]}}